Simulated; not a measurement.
{"formula": "NiGaSn", "space_group": "F-43m", "property": "electron–phonon coupling and superconductivity", "method": {"name": "Harmonic phonons and their coupling to the electrons by linear response in PBEsol, with spin–orbit coupling, and then the isotropic Eliashberg equations, with an assumed μ* of 0.13, the conventional value (arXiv:cond-mat/9604124), which we take at the phonons' root mean square energy", "program": "dft", "known_error": "In our tests on 11 heavy superconductors it gave 0.4 to 3.4 times the measured transition temperatures, and typically 0.8 times."}, "notes": ["The mesh of phonons stands for a supercell 13 Å wide. The electrons' smearing of 0.4 eV, with which the phonons were calculated, can hide a weak charge-density wave. For the sums over the Fermi surface, the phonons and their coupling were interpolated onto a much denser mesh.", "A transition temperature of zero means that none was found down to 0.1 K.", "It's in PBEsol since we don't run r²SCAN's linear response with spin–orbit coupling.", "The remaining notes are on the crystal's structure and ground state.", "r²SCAN puts grey tin, the reference for Sn, about 0.1 eV per atom too far below white tin, the metal (against the real difference in Mehl et al., arXiv:2010.07168). So a metal's formation energy can be about 0.1 eV too high for each Sn atom, as our fit to measured intermetallics also finds, with a wide scatter. That changes its energy above the hull only where elemental Sn is a competing phase."], "caution": "Some of these results are doubtful; see the notes after them.", "structure": {"cell": {"a": 5.909}, "sites": [["Ni", "4a", 0, 0, 0], ["Ga", "4c", 0.25, 0.25, 0.25], ["Sn", "4d", 0.75, 0.75, 0.75]], "relaxed_in": "r²SCAN", "starting_structure": "a calculated one from the Open Quantum Materials Database"}, "values": {"electron_phonon_coupling_lambda": 0.34, "lambda_by_the_element_that_moves": {"Ni": 0.09, "Ga": 0.13, "Sn": 0.12}, "three_lowest_branches_share_of_lambda_percent": 45, "most_strongly_coupled_share_of_the_zone_that_gives_half_of_lambda_percent": 34, "superconducting_temperature_K": 0.0, "superconducting_temperature_at_other_mu_star_K": {"0.10": 0.19, "0.16": 0}, "superconducting_temperature_anisotropic_K": 0.0, "sommerfeld_coefficient_with_phonon_enhancement_mJ_per_K2_per_mol_of_formula_units": 3.1, "states_of_both_spins_at_fermi_level_per_eV_per_atom": 0.33, "plasma_energy_eV": 7.1, "root_mean_square_fermi_speed_1e6_m_per_s": 1.0, "coupling_weighted_logarithmic_mean_phonon_energy_meV": 14, "coupling_weighted_root_mean_square_phonon_energy_meV": 17, "lambda_times_mean_square_phonon_energy_meV2": 97, "phonon_energy_below_which_half_of_lambda_lies_meV": 16, "highest_phonon_energy_meV": 28}, "ground_state": {"method": "r²SCAN", "program": "dft", "energy_above_hull_meV_per_atom": 44, "magnetic_order": "none"}, "notes_on_the_results": {"notes": ["The values aren't for the structure given, but for the one to which it relaxes again in PBEsol without spin–orbit coupling, where its volume is 0.8% smaller.", "With an eighth of the points on the mesh for the Fermi surface, λ comes out 7% lower. That is usually mostly the coarser mesh's own error, and no error bar. The full mesh's density of states is within 3% of the converged one. The phonons' own mesh wasn't refined. The phonons were calculated directly at none of the wavevectors that would double the primitive cell, so an instability there could be missed."]}, "run_times": {"this_property": ["PBEsol single point (3 atoms, 6×6×6 k-mesh): 3 s on 4 vCPUs (Intel Xeon).", "PBEsol relaxation, 2 runs (3 atoms, 4 steps): 5 s (9×9×9 k-mesh) and 12 s (16×16×16 k-mesh) on 4 vCPUs (Intel Xeon).", "PBEsol+SOC DFPT electron–phonon coupling with its ground state, Boltzmann resistivity and Eliashberg equations (3 atoms, 9×9×9 k-mesh, 3×3×3 q-mesh, 24×24×24 fine k- and q-mesh): 9.0 min on 60 vCPUs (AMD EPYC).", "Together these used 9.1 vCPU-hours."]}}